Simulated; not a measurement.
{"material": "amorphous As₂₉Ge₂₂Sb₁₀Te₃₉", "nominal_atomic_percent": {"As": 29.0, "Ge": 22.0, "Sb": 10.0, "Te": 39.0}, "how_its_cells_were_made": "A learned potential (a NEP) cooled 6 melts of about 100 atoms (starting temperature 1200 K) at 0.7 K/ps, under 0.3 GPa, and another, PET-MAD, annealed them. VASP, in r²SCAN+rVV10 without spin, then relaxed each glass's atoms and volume at 0 K. The melts were cooled under a load, which was chosen to bring six trial glasses near their measured densities. So fast a quench leaves more disorder than a real glass has, and the composition may really crystallise or unmix.", "cell": "Number 3 of 6. One cell's values scatter about the glass's.", "atoms_in_the_cell": {"As": 28, "Ge": 21, "Sb": 10, "Te": 38}, "structure": {"method": "A learned potential's quench, last relaxed in r²SCAN+rVV10 by our DFT code.", "cubic_cell_side_angstrom": 14.277, "positions_angstrom": {"As": [[1.8, 3.31, 3.22], [9.41, 7.72, 7.78], [5.12, 3.11, 9.55], [1.15, 3.04, 0.84], [10.14, 2.05, 6.96], [7.6, 9.28, 6.93], [10.65, 5.15, 3.84], [13.52, 7.85, 9.12], [0.15, 6.69, 3.9], [11.65, 9.26, 3.31], [13.81, 6.77, 13.66], [3.21, 8.69, 3.12], [8.82, 7.96, 10.2], [13.78, 9.8, 10.67], [14.12, 2.75, 4.62], [10.69, 7.47, 4.69], [4.3, 12.13, 1.36], [3.46, 1.36, 9.79], [1.19, 10.69, 14.03], [9.77, 10.26, 10.03], [9.12, 13.51, 12.64], [1.57, 10.4, 9.53], [5.07, 8.18, 1.56], [4.98, 3.01, 0.1], [4.58, 4.05, 12.17], [2.07, 1.82, 11.8], [3.68, 10.58, 13.82], [13.41, 8.01, 2.08]], "Ge": [[9.32, 11.09, 12.29], [1.73, 1.91, 8.09], [1.18, 9.52, 1.94], [4.8, 3.4, 5.15], [3.45, 4.98, 9.22], [3.62, 8.77, 8.77], [4.43, 13.42, 7.0], [0.73, 8.74, 12.56], [10.59, 4.36, 6.21], [13.06, 4.7, 3.45], [8.02, 13.2, 5.92], [10.24, 0.65, 10.84], [4.16, 11.8, 11.62], [2.56, 5.51, 12.7], [12.86, 7.27, 5.79], [13.22, 0.85, 3.3], [11.46, 7.57, 13.19], [3.61, 11.13, 3.69], [3.81, 1.04, 13.39], [7.62, 10.76, 8.92], [2.99, 14.19, 1.17]], "Sb": [[8.76, 4.07, 12.32], [11.22, 13.84, 14.27], [12.94, 4.08, 0.85], [9.68, 0.73, 4.69], [1.05, 10.54, 6.86], [12.53, 0.82, 7.35], [7.52, 5.9, 4.19], [9.45, 9.48, 1.55], [7.06, 13.02, 0.42], [2.57, 12.79, 9.69]], "Te": [[4.02, 10.57, 6.61], [11.54, 10.24, 13.57], [3.07, 7.88, 11.74], [12.79, 5.15, 7.33], [0.96, 13.69, 11.83], [11.74, 1.93, 12.48], [2.34, 4.17, 6.9], [11.21, 1.98, 1.92], [7.18, 13.27, 8.46], [6.89, 9.19, 3.22], [5.4, 6.61, 8.25], [7.35, 3.04, 3.9], [1.42, 7.68, 7.23], [8.67, 2.48, 9.9], [13.79, 2.37, 9.39], [3.56, 1.34, 3.32], [7.21, 10.33, 13.69], [2.2, 5.78, 0.98], [7.51, 2.31, 14.2], [12.04, 13.22, 4.69], [9.25, 10.88, 5.61], [6.46, 5.84, 12.18], [12.38, 9.5, 7.39], [0.17, 5.14, 11.58], [5.88, 2.1, 7.21], [1.51, 14.12, 6.5], [0.92, 11.53, 3.6], [8.41, 5.31, 7.42], [11.09, 6.72, 10.74], [9.47, 12.54, 2.08], [5.66, 13.95, 12.05], [5.81, 13.31, 4.55], [11.32, 13.26, 9.15], [4.96, 6.27, 5.4], [0.34, 0.21, 1.02], [5.46, 5.63, 2.23], [9.61, 6.66, 0.46], [5.74, 9.86, 10.48]]}}, "density": {"method": "The volume that VASP's r²SCAN+rVV10 gave after the learned potential's quench.", "known_error": "It was about 4% under the measured density in 32 chalcogenide glasses and films.", "g_per_cm3": 5.53}, "thermal_conductivity": {"method": "Calculated by the harmonic theory of Allen and Feldman, in r²SCAN+rVV10 without spin, by our plane-wave PAW DFT code. That relaxed the cell's atoms again at its volume, to 0.003 eV/Å, and found its force constants by perturbation theory, at 300 eV and Γ. They were interpolated to 4×4×4 wavevectors. The long-ranged forces of the Born charges are left out in this cell, where the filled and empty levels at that k-point, which may be a defect's, lie within 0.5 eV, and the levels there are smeared by 0.05 eV. A mode's diffusivity sums its couplings to the others by the heat flux, and we gave that sum's delta function a Gaussian's standard deviation of 0.35 meV, which is four spacings of the lower half of the modes. The modes have Bose–Einstein statistics, and the structure is frozen at every temperature. Anharmonicity, the long free paths of sound waves, any electrons' heat and a film's interfaces are left out.", "known_error": "It usually reads low, and it failed its check on changes. For about 35 chalcogenide glasses and films at room temperature, it gave a median of about 0.75 of the measured value, and 0.6 to 1.15 for eight in ten. Most bulk selenides read about 0.7, as did Ge₂Sb₂Te₅, the best-measured film, while one laboratory's films and two Te-rich glasses mostly read high. It followed the changes among bulk Ge–Ga–Se glasses, but among like tellurides it did worse than assuming none. Other temperatures are unchecked, and many such glasses soften or crystallise below 600 K.", "at_300_k_w_per_m_k": 0.162, "along_x_y_and_z_at_300_k_w_per_m_k": [0.159, 0.16, 0.166], "by_temperature_w_per_m_k": {"100 K": 0.15, "150 K": 0.157, "200 K": 0.16, "250 K": 0.161, "300 K": 0.162, "400 K": 0.162, "500 K": 0.163, "600 K": 0.163}}, "run_times": ["r²SCAN+rVV10 relaxation, perturbation theory and Allen–Feldman sums in our DFT code (97 atoms): 996 s on 16 vCPUs (AMD EPYC)."]}